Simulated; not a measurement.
{"material": "amorphous WO₃", "defect": "Ce in place of W", "method": "These results are calculated by density functional theory, in the hybrid HSE06 unless a key names another functional. The film is modelled by 6 periodic cells, with no surface, which were chosen from 7 for a low energy and a wide gap. First the learned potential PET-MAD-S 1.6 quenched them from the melt at about 70 K/ps, with springs to keep hot anions from pairing. r²SCAN then aged each by keeping whichever of over 100 local disturbances lowered it, and r²SCAN+rVV10 relaxed it to zero stress. Plain r²SCAN then relaxed its atoms once more. Each site is a random W atom of a cell. The film only relaxes about the defect, and isn't melted or annealed with it, so an impurity that was there during growth may be bonded otherwise. Our plane-wave PAW DFT code relaxed each charge at fixed volume and spin, first in r²SCAN (500 eV) from distorted starts and from the neighbouring charges' structures, and then in HSE06 (450 eV) from the best of those, at Γ. Spin–orbit coupling and zero-point motion are left out. Charged cells have Kumagai and Oba's correction, and vertical levels that of Gake et al., both in our own code, with the film's dielectric constants from perturbation theory in r²SCAN, at Γ in one to three of its cells.", "known_error": "In our tests, mostly on vacancies, H and main-group guests in oxides and nitrides, a site's thermodynamic level in HSE06 moved by 0.05 eV in VASP at the same structures (root mean square), by 0.2 in a cell four times as large, and by 0.2 with 60% more starts, which moved a mean of six sites by 0.1. Most hardly moved, and a few by 1 eV or more. Those starts moved HSE06's vertical levels by 0.4 eV, and formation energies in both HSE06 and r²SCAN by 0.2, apart from two sites in Si₃N₄. Where we compared them, HSE06's gaps of such cells lay from about 1.5 eV under measured ones (SiO₂ and AlN) to about 1 over (Nb₂O₅), so whether a level near an edge is in a real film's gap isn't settled.", "check_against_measurements": "In HSE06, eleven vertical levels in amorphous oxides were 0.9 eV from measured absorption, photoemission and detrapping energies (root mean square), which misses our bar of 0.6, though an absorption also has the attraction that these leave out. The error in a change was 1.2 eV, against 2.1 for predicting none. HSE06's thermodynamic levels in two silicate glasses failed against redox potentials in melts: under 80% of pairs were in order, and changes were worse than predicting none. A melt compensates each charge and these cells don't, and the errors follow the defect's charge, by about 1 eV for each unit.", "warnings": [], "definitions": "A level is the Fermi level at which two relaxed charges are equal in energy, whatever barrier lies between them. A vertical level keeps the atoms of its first charge, and has no attraction between electron and hole. Each method's edges are its own highest filled and lowest empty levels of the same cell with nothing added. They can be tail states, and they and the film's own traps can lie on the miscoordinated atoms that a fast quench leaves. U is the level at which a charge gains an electron less that at which it loses one. It is given only at sites where every carrier is on or beside the defect, and the spin on the Ce changes in both steps with no bond between anions made or broken, so its mean needn't be the difference of the mean levels. A carrier counts as spread if under about half of it lies in a sphere of 15 atoms' volume. So small a cell can't hold a shallow, hydrogen-like state. A state with no unpaired electron is spin-restricted. Each method has its own state of each charge, which is the lowest that it found, except that one with a spread carrier has to be 0.7 eV lower to count, and one with a carrier trapped elsewhere 0.5 eV. Charges that weren't tried can be lower, as the film itself can trap further carriers. A bond is any contact within 0.45 Å of the covalent radii's sum that no third atom bridges at over 80°. Formation energies have the Fermi level at the method's own valence edge, and exchange atoms with fcc Ce and bcc W. They leave out what the glass itself gained, where undoing the defect shows a gain. If the Ce held all the change, its formal valence would be the charge plus 6. An atom's spin or share is that in its Voronoi cell.", "charges_tried": ["0", "−1", "−2", "−3"], "site": "3 of 6", "place_angstrom": [3.22, 10.26, 1.34], "bonds_of_the_W_that_was_there_in_r2scan": "O at 1.68, O at 1.85, O at 1.86, O at 1.90, O at 2.07 Å", "the_host_cells_atoms_by_number_of_bonds_in_r2scan": {"O": {"1": 17, "2": 60, "3": 4}, "W": {"5": 13, "6": 14}}, "structure_before_relaxing_made_from_the_r2scan_host": {"lattice_angstrom": [[13.076, 2.743, 0.456], [2.852, 10.944, 2.184], [0.395, 2.059, 14.539]], "positions_angstrom": {"O1": [8.55, 12.13, 15.22], "O2": [10.51, 5.98, 4.17], "O3": [5.85, 3.83, 6.12], "O4": [2.91, 10.72, 3.11], "O5": [12.76, 9.62, 3.88], "O6": [4.72, 9.64, 12.73], "O7": [7.08, 9.39, 11.33], "O8": [12.87, 6.83, 3.3], "O9": [10.05, 4.89, 6.62], "O10": [13.39, 7.77, 11.85], "O11": [3.62, 7.99, 7.64], "O12": [4.78, 4.95, 12.53], "O13": [14.14, 7.93, 5.31], "O14": [7.73, 2.81, 4.44], "O15": [4.32, 8.75, 2.22], "O16": [5.36, 11.27, 7.78], "O17": [4.28, 4.92, 7.91], "O18": [10.1, 7.51, 7.58], "O19": [7.68, 4.61, 8.01], "O20": [5.98, 8.4, 14.82], "O21": [10.49, 11.22, 4.57], "O22": [10.87, 10.92, 14.27], "O23": [13.02, 7.49, 15.55], "O24": [7.53, 10.27, 8.55], "O25": [6.2, 11.68, 1.29], "O26": [10.71, 8.49, 5.16], "O27": [15.04, 8.64, 7.47], "O28": [14.76, 5.8, 6.96], "O29": [2.77, 11.97, 0.78], "O30": [8.43, 6.86, 5.55], "O31": [8.42, 12.11, 6.99], "O32": [10.35, 10.4, 7.93], "O33": [9.4, 5.57, 13.91], "O34": [11.16, 7.65, 13.64], "O35": [6.84, 6.98, 10.2], "O36": [11.23, 9.99, 1.83], "O37": [4.05, 6.64, 10.38], "O38": [4.61, 10.13, 0.04], "O39": [5.66, 3.57, 2.86], "O40": [11.34, 9.56, 16.38], "O41": [10.44, 7.19, 16.1], "O42": [0.83, 9.67, 4.92], "O43": [7.0, 10.67, 13.68], "O44": [9.21, 9.17, 3.04], "O45": [5.45, 9.0, 9.21], "O46": [8.83, 9.38, 15.59], "O47": [13.3, 12.42, 14.07], "O48": [3.81, 6.3, 5.14], "O49": [15.44, 7.12, 3.03], "O50": [1.76, 12.27, 4.91], "O51": [2.87, 2.23, 1.25], "O52": [5.73, 6.54, 6.66], "O53": [5.84, 4.56, 9.98], "O54": [6.24, 2.3, 8.39], "O55": [7.56, 7.81, 7.87], "O56": [4.88, 6.03, 2.67], "O57": [3.48, 8.89, 4.68], "O58": [11.6, 9.11, 10.33], "O59": [13.94, 6.94, 9.09], "O60": [14.42, 9.64, 10.0], "O61": [1.92, 9.33, 0.82], "O62": [5.92, 7.24, 12.45], "O63": [7.08, 13.35, 13.02], "O64": [12.45, 8.51, 8.16], "O65": [5.74, 9.25, 6.57], "O66": [8.31, 8.07, 13.43], "O67": [9.14, 8.62, 9.79], "O68": [13.09, 9.58, 13.94], "O69": [2.41, 6.97, 3.1], "O70": [7.97, 9.53, 5.87], "O71": [7.37, 4.7, 1.19], "O72": [2.16, 5.14, 13.46], "O73": [14.06, 10.79, 16.21], "O74": [3.77, 3.1, 4.56], "O75": [3.19, 10.45, 9.34], "O76": [5.96, 7.81, 4.36], "O77": [6.43, 11.79, 5.38], "O78": [2.98, 10.42, 6.64], "O79": [14.33, 4.87, 4.31], "O80": [12.19, 6.49, 6.43], "O81": [4.96, 5.92, 14.9], "W82": [13.32, 8.36, 10.1], "W83": [6.05, 2.9, 4.58], "W84": [6.25, 8.97, 13.02], "W85": [6.11, 3.97, 8.11], "W86": [6.86, 12.35, 14.35], "W87": [5.43, 5.96, 11.06], "W88": [10.3, 6.44, 6.01], "W89": [4.3, 7.65, 3.67], "W90": [3.29, 2.5, -0.5], "W91": [7.25, 8.71, 9.65], "W92": [13.79, 7.16, 7.08], "W93": [2.29, 10.52, 4.94], "W94": [5.59, 4.89, 1.45], "W95": [12.93, 7.74, 13.76], "W96": [9.77, 10.81, 15.77], "W97": [3.7, 6.34, 6.94], "W98": [1.13, 5.73, 3.07], "W99": [10.63, 8.91, 8.68], "W100": [15.82, 5.36, 3.66], "W101": [10.87, 9.71, 3.89], "W102": [6.96, 7.74, 6.19], "W103": [11.5, 5.9, 2.62], "W104": [9.32, 7.13, 14.56], "W105": [7.03, 10.77, 6.8], "W106": [12.69, 11.17, 15.01], "W107": [4.17, 9.89, 8.09], "Ce108": [3.22, 10.26, 1.34]}}, "gap_in_hse06_ev": 3.6, "gap_in_r2scan_ev": 2.44, "levels": [{"charges": "0/−1", "above_valence_edge_in_hse06_ev": 2.09, "below_conduction_edge_in_hse06_ev": 1.51, "above_valence_edge_in_r2scan_ev": 1.42}, {"charges": "−1/−2", "above_valence_edge_in_hse06_ev": 1.34, "below_conduction_edge_in_hse06_ev": 2.25, "above_valence_edge_in_r2scan_ev": 0.42}, {"charges": "−2/−3", "above_valence_edge_in_hse06_ev": 3.2, "below_conduction_edge_in_hse06_ev": 0.4, "above_valence_edge_in_r2scan_ev": 2.32, "notes_on_hse06": ["Here a carrier lies mainly on the film's atoms beyond the defect's first neighbours at charge −3, in a trap that the film has anyway or that the defect made."]}, {"charges": "0/−2", "above_valence_edge_in_hse06_ev": 1.71, "below_conduction_edge_in_hse06_ev": 1.88, "above_valence_edge_in_r2scan_ev": 0.92}], "vertical_levels": [{"from_charge": "0", "to_charge": "−1", "above_valence_edge_in_hse06_ev": 3.34, "below_conduction_edge_in_hse06_ev": 0.26}, {"from_charge": "−1", "to_charge": "0", "above_valence_edge_in_hse06_ev": 0.85, "below_conduction_edge_in_hse06_ev": 2.75}], "states_in_hse06": [{"charge": "0", "unpaired_electrons": 0, "carriers": "on or beside the defect", "lowest_of_the_charges_tried_at_fermi_levels": "below 1.71 eV", "formation_energy_in_r2scan_ev": -0.28, "bonds_of_the_added_Ce": "O at 2.10, O at 2.10, O at 2.19, O at 2.30, O at 2.33 Å", "new_bonds_between_anions": ["O47–O61 at 1.36 Å"], "unpaired_electrons_tried_in_either_method": [0, 2], "starts": {"HSE06": 2, "r²SCAN": 15}, "largest_force_ev_per_angstrom": 0.025, "relaxed_positions_of_atoms_that_moved_over_0.15_angstrom": {"O1": [8.67, 12.2, 15.12], "O4": [2.45, 10.38, 2.88], "O6": [4.64, 9.84, 13.08], "O7": [6.9, 9.5, 11.36], "O9": [10.06, 4.89, 6.44], "O10": [13.44, 8.0, 11.84], "O14": [7.84, 2.6, 4.66], "O15": [4.3, 8.45, 2.1], "O22": [11.16, 11.29, 14.19], "O25": [6.45, 11.69, 1.35], "O28": [14.65, 5.75, 7.11], "O29": [2.38, 11.96, 0.52], "O33": [9.52, 5.75, 13.93], "O34": [11.17, 7.83, 13.59], "O35": [6.73, 7.08, 10.24], "O38": [4.68, 10.29, 0.06], "O39": [5.98, 3.59, 2.96], "O40": [11.72, 9.63, 16.1], "O41": [10.49, 7.37, 16.09], "O44": [9.29, 9.04, 2.91], "O46": [9.24, 9.51, 15.22], "O47": [13.81, 12.51, 14.48], "O50": [1.87, 12.28, 4.73], "O54": [6.25, 2.31, 8.54], "O60": [14.25, 9.86, 9.9], "O61": [1.21, 8.49, 0.18], "O62": [5.65, 7.45, 12.41], "O68": [13.3, 9.66, 13.94], "O71": [7.5, 4.87, 1.23], "O72": [2.18, 4.9, 13.4], "O75": [3.09, 10.46, 9.15], "O78": [3.03, 10.42, 6.44], "O81": [5.11, 5.82, 15.04], "W82": [13.26, 8.52, 10.09], "W83": [6.17, 2.83, 4.66], "W84": [6.14, 9.05, 13.13], "W91": [7.11, 8.82, 9.7], "W93": [2.22, 10.46, 4.75], "W95": [12.92, 7.55, 13.65], "W96": [9.96, 11.03, 15.61], "W98": [1.12, 5.69, 3.22], "W104": [9.35, 7.33, 14.5], "W106": [12.86, 10.96, 15.06], "W107": [4.11, 9.91, 7.93], "Ce108": [2.77, 9.69, 0.93]}}, {"charge": "−1", "unpaired_electrons": 1, "carriers": "on or beside the defect", "formation_energy_in_r2scan_ev": 1.14, "correction_included_in_hse06_ev": -0.09, "bonds_of_the_added_Ce": "O at 2.21, O at 2.30, O at 2.33, O at 2.43, O at 2.43 Å", "new_bonds_between_anions": ["O47–O61 at 1.35 Å"], "atoms_with_most_spin": [{"atom": "Ce108", "spin": 0.99}], "other_minima": [{"uncorrected_energy_over_this_in_hse06_ev": 0.24, "unpaired_electrons": 1}, {"uncorrected_energy_over_this_in_hse06_ev": 0.36, "unpaired_electrons": 1}], "unpaired_electrons_tried_in_either_method": [1], "starts": {"HSE06": 4, "r²SCAN": 10}, "largest_force_ev_per_angstrom": 0.05, "relaxed_positions_of_atoms_that_moved_over_0.15_angstrom": {"O4": [2.46, 10.43, 2.92], "O6": [4.67, 9.88, 13.15], "O7": [6.9, 9.52, 11.36], "O9": [10.07, 4.88, 6.45], "O10": [13.42, 7.97, 11.82], "O12": [4.73, 5.13, 12.55], "O14": [7.83, 2.64, 4.63], "O15": [4.42, 8.44, 2.13], "O22": [11.05, 11.2, 14.23], "O25": [6.47, 11.73, 1.31], "O29": [2.34, 11.96, 0.49], "O33": [9.48, 5.71, 13.94], "O34": [11.13, 7.81, 13.6], "O35": [6.75, 7.1, 10.25], "O38": [4.76, 10.34, -0.07], "O39": [5.93, 3.53, 2.92], "O40": [11.67, 9.59, 16.1], "O44": [9.28, 8.97, 3.01], "O46": [9.16, 9.43, 15.33], "O47": [13.67, 12.39, 14.41], "O56": [4.91, 5.88, 2.74], "O60": [14.26, 9.84, 9.91], "O61": [1.0, 8.55, -0.06], "O62": [5.64, 7.48, 12.4], "O63": [7.22, 13.37, 12.96], "O68": [13.25, 9.61, 13.9], "O71": [7.48, 4.83, 1.24], "O72": [2.14, 4.89, 13.4], "O75": [3.09, 10.45, 9.14], "O78": [3.06, 10.43, 6.42], "O81": [5.09, 5.83, 15.0], "W84": [6.17, 9.07, 13.15], "W87": [5.34, 6.09, 11.04], "W91": [7.11, 8.84, 9.7], "W93": [2.2, 10.43, 4.69], "W95": [12.89, 7.52, 13.65], "W96": [9.91, 10.94, 15.72], "W104": [9.36, 7.3, 14.51], "W106": [12.77, 10.91, 15.02], "W107": [4.09, 9.92, 7.89], "Ce108": [2.76, 9.58, 0.77]}}, {"charge": "−2", "unpaired_electrons": 0, "lowest_of_the_charges_tried_at_fermi_levels": "above 1.71 eV and below 3.20 eV", "formation_energy_in_r2scan_ev": 1.57, "correction_included_in_hse06_ev": 0.01, "bonds_of_the_added_Ce": "O at 1.76, O at 2.29, O at 2.31, O at 2.35, O at 2.44 Å", "other_minima": [{"uncorrected_energy_over_this_in_hse06_ev": 0.05, "unpaired_electrons": 0}, {"uncorrected_energy_over_this_in_hse06_ev": 3.61, "unpaired_electrons": 0, "carriers": "some spread over the cell"}], "unpaired_electrons_tried_in_either_method": [0, 2], "starts": {"HSE06": 3, "r²SCAN": 11}, "largest_force_ev_per_angstrom": 0.036, "relaxed_positions_of_atoms_that_moved_over_0.15_angstrom": {"O6": [4.75, 9.75, 12.93], "O10": [13.36, 8.09, 11.83], "O14": [7.76, 2.72, 4.55], "O15": [4.49, 8.48, 2.19], "O29": [2.47, 12.16, 0.53], "O34": [11.08, 7.85, 13.66], "O38": [4.75, 10.26, -0.25], "O39": [5.79, 3.48, 2.86], "O42": [0.86, 9.7, 4.65], "O56": [4.93, 5.88, 2.74], "O59": [13.93, 7.1, 9.15], "O60": [14.33, 9.87, 9.9], "O61": [1.39, 8.96, 0.83], "O63": [7.3, 13.33, 12.93], "W82": [13.29, 8.56, 10.07], "W93": [2.3, 10.57, 4.78], "Ce108": [2.87, 9.9, 1.04]}}, {"charge": "−3", "unpaired_electrons": 1, "carriers": "some trapped elsewhere in the film", "lowest_of_the_charges_tried_at_fermi_levels": "above 3.20 eV", "formation_energy_in_r2scan_ev": 3.88, "correction_included_in_hse06_ev": -0.07, "bonds_of_the_added_Ce": "O at 1.76, O at 2.29, O at 2.32, O at 2.32, O at 2.43 Å", "atoms_with_most_spin": [{"atom": "W88", "spin": 0.49, "from_the_added_atom_angstrom": 8.7, "bonds": "O at 1.68, O at 1.94, O at 1.96, O at 1.98, O at 1.99, O at 2.21 Å"}, {"atom": "W103", "spin": 0.11, "from_the_added_atom_angstrom": 5.5, "bonds": "O at 1.79, O at 1.84, O at 1.84, O at 1.93, O at 2.00, O at 2.05 Å"}], "other_minima": [{"uncorrected_energy_over_this_in_hse06_ev": 0.07, "unpaired_electrons": 1}], "unpaired_electrons_tried_in_either_method": [1], "starts": {"HSE06": 2, "r²SCAN": 9}, "largest_force_ev_per_angstrom": 0.043, "relaxed_positions_of_atoms_that_moved_over_0.15_angstrom": {"O4": [3.06, 10.8, 3.17], "O6": [4.67, 9.77, 12.8], "O7": [6.93, 9.41, 11.28], "O10": [13.38, 8.1, 11.87], "O15": [4.37, 8.45, 2.13], "O28": [14.72, 5.84, 7.16], "O29": [2.42, 12.18, 0.53], "O34": [11.04, 7.89, 13.69], "O38": [4.69, 10.26, -0.25], "O39": [5.81, 3.5, 2.86], "O42": [0.9, 9.74, 4.66], "O46": [9.02, 9.33, 15.46], "O56": [4.96, 5.88, 2.71], "O58": [11.53, 9.25, 10.37], "O59": [13.87, 7.1, 9.23], "O60": [14.36, 9.9, 9.98], "O61": [1.25, 9.12, 0.93], "O62": [5.74, 7.3, 12.42], "O63": [7.26, 13.27, 12.94], "O64": [12.44, 8.7, 8.22], "O80": [12.18, 6.59, 6.57], "W82": [13.28, 8.61, 10.13], "W84": [6.21, 9.06, 12.9], "W89": [4.07, 7.51, 3.57], "W91": [7.23, 8.59, 9.48], "W93": [2.36, 10.58, 4.8], "W98": [0.97, 5.5, 3.12], "W102": [6.84, 7.77, 5.93], "W103": [11.35, 5.84, 2.58], "Ce108": [2.8, 9.96, 1.05]}}]}